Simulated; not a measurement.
{"formula": "Ba4CrSn3O12", "space_group": "Im-3m", "property": "band gap", "method": {"name": "HSE06, without phonons or spin–orbit coupling, but for the values that name the coupling", "program": "dft", "known_error": "In our tests on 44 magnetic insulators of 3d metals, HSE06 missed the measured gap, mostly an edge of absorption, by 0.7 eV on average, and was usually too wide."}, "notes": ["Whether the gap is direct is left open, since the calculated cell is nearly 4 copies of a smaller one, whose bands it folds together.", "That is with the moments along c, and is only an estimate, since a magnet's band edges may be other states in the two methods.", "The remaining notes are on the crystal's structure and ground state.", "r²SCAN+U can choose the wrong magnetic order, or give one to a crystal that really has none."], "caution": "The crystal's structure or ground state is in some doubt; see the notes after the results.", "structure": {"cell": {"a": 8.162}, "sites": [["Ba", "8c", 0.25, 0.25, 0.25], ["Cr", "2a", 0, 0, 0], ["Sn", "6b", 0, 0.5, 0.5], ["O", "12d", 0.25, 0, 0.5], ["O", "12e", 0.2418, 0, 0]], "relaxed_in": "r²SCAN+U (U = 1 eV on Cr)", "starting_structure": "a calculated one from the Alexandria database"}, "values": {"band_gap_eV": 2.31, "gap_type": null, "least_direct_gap_eV": null, "band_gap_with_spin_orbit_eV": 2.31, "sizes_of_the_largest_moments_within_atomic_spheres_μB": {"Cr": 1.76}}, "ground_state": {"method": "r²SCAN+U", "program": "dft", "energy_above_hull_meV_per_atom": 47, "band_gap_eV": 0.64, "band_gap_with_spin_orbit_eV": 0.63, "magnetic_order": "ferromagnetic", "kind_of_order_is_decided_in_this_method": false}, "notes_on_the_results": {"notes": ["Spin–orbit coupling doesn't change the gap in r²SCAN+U on this structure, and so is taken not to change HSE06's.", "The remaining notes are on the crystal's structure and ground state.", "The magnetic order is undecided, since the lowest states are too close to rank with confidence. The spins lie 7.1 Å or more apart and hardly couple, so they would be paramagnetic at all but the lowest temperatures.", "The gap depends on the order: in r²SCAN+U and on the same k-points, another state, with opposed spins and no net moment, has a gap that is 0.21 eV wider."]}, "run_times": {"this_property": ["HSE06 single point with band energies (20 atoms, 3×3×3 k-mesh, bands at 4 k-points, spin-polarised): 68 s on 16 vCPUs (AMD EPYC)."]}}